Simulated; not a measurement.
{"formula": "ZnSiN2", "space_group": "Pna2_1", "property": "thermal expansion", "method": {"name": "the quasi-harmonic approximation to first order (Grüneisen's relation), by finite displacements in r²SCAN", "program": "The DFT code for the forces and stresses, with our own scripts for the phonons and their sums", "known_error": "In our test of r²SCAN on 31 insulators without moments, mostly simple and all bonded in three dimensions, the mean coefficient near 300 K was typically 9% from the measured one, and nine in ten were within 20%, while the seven whose axes were compared, all uniaxial, were typically 1 × 10⁻⁶/K off along an axis and 4 at worst, which a crystal that expands more may exceed."}, "notes": ["The phonons are frozen waves at 4 special wavevectors, in supercells of up to 32 atoms, with the crystal pulled and pushed by up to 0.8%.", "The modes and the stiffness are kept as at 0 K, so above 300 K a real crystal's coefficient usually rises further than these do.", "The full quasi-harmonic approximation, which lets the crystal soften as it swells and here, as a simplification, takes each frequency as a straight line in the strain, tends to overshoot in insulators.", "The listed modes are at the volume of 0 K, and their Grüneisen parameters are for pressure from all sides. A single mode's is less sure than a group's, above all at a low frequency.", "Left out are defects, melting and other changes of phase, and any anharmonicity beyond the modes' shift with strain.", "A mean coefficient is over the directions, and at one temperature unless a range is named. The bulk moduli are Reuss's bound. Those at 0 and 300 K are the static lattice's at those temperatures' volumes, so they have only the softening that comes from swelling. The modes are grouped by frequency, and their Grüneisen parameters are weighted by heat capacity. Those, the thermal pressures and any compliances are at the volume of 0 K with zero-point motion, and the mean coefficient is the thermal pressure over three times the modulus there.", "Wavevectors q are in the reciprocal axes of the conventional cell.", "The remaining notes are on the crystal's structure and ground state.", "The gap in r²SCAN is typically 20 to 30% too narrow, by our tests."], "structure": {"cell": {"a": 5.235, "b": 6.254, "c": 5.022}, "sites": [["Zn", "4a", 0.0836, 0.1245, 0], ["Si", "4a", 0.0727, 0.6251, 0.001], ["N", "4a", 0.0555, 0.5988, 0.3469], ["N", "4a", 0.1077, 0.1519, 0.4055]], "relaxed_in": "r²SCAN", "starting_structure": "a calculated one from the Materials Project"}, "values": {"mean_linear_expansion_at_300_K_1e-6_per_K": 4.2, "expansion_by_axis_at_300_K_1e-6_per_K": {"a": 3.4, "b": 6.0, "c": 3.4}, "thermal_pressure_by_axis_at_300_K_MPa_per_K": {"a": 2.5, "b": 3.0, "c": 2.5}, "compliances_at_0_K_per_TPa": {"S11": 3.06, "S22": 3.32, "S33": 2.48, "S12": -1.07, "S13": -0.36, "S23": -0.6}, "mean_linear_expansion_by_temperature_1e-6_per_K": {"100 K": 1.2, "200 K": 3.0, "300 K": 4.2, "400 K": 5.1, "500 K": 5.6, "700 K": 6.2, "1000 K": 6.5, "1300 K": 6.6}, "mean_linear_expansion_from_300_to_1000_K_1e-6_per_K": 5.8, "fully_quasi_harmonic_expansion_at_300_K_1e-6_per_K": 4.3, "mean_gruneisen_parameter_at_300_K": 1.04, "mean_frequency_by_third_of_the_modes_cm-1": {"lowest": 196, "middle": 483, "highest": 813}, "gruneisen_parameter_by_third_of_the_modes": {"lowest": 1.0, "middle": 1.1, "highest": 1.2}, "part_of_mean_expansion_by_third_of_the_modes_1e-6_per_K": {"lowest": 1.9, "middle": 1.5, "highest": 0.9}, "thermal_pressure_at_300_K_MPa_per_K": 2.7, "zero_point_swelling_percent_of_volume": 0.76, "volume_at_300_K_Å3_per_atom": 10.37, "density_at_300_K_g_per_cm3": 4.86, "static_bulk_modulus_GPa": 214, "bulk_modulus_at_0_K_GPa": 208, "bulk_modulus_at_300_K_GPa": 207, "heat_capacity_at_constant_pressure_at_300_K_J_per_K_mol_atoms": 15.9, "specific_heat_at_300_K_J_per_g_K": 0.523, "calculated_wavevectors": [{"at": "q = (0, 1/2, 0)", "percent_of_zone": 25.0, "modes_as_cm-1_and_gruneisen_parameter": [[117, 0.5], [117, 0.5], [123, 0.6], [123, 0.6], [168, 0.6], [168, 0.6], [179, 1.25], [179, 1.25], [190, 1.48], [190, 1.48], [190, 1.33], [190, 1.33], [277, 1.12], [277, 1.12], [288, 1.36], [288, 1.36], [291, 1.28], [291, 1.28], [443, 1.03], [443, 1.03], [458, 1.32], [458, 1.32], [469, 0.84], [469, 0.84], [488, 0.93], [488, 0.93], [553, 1.15], [553, 1.15], [572, 0.89], [572, 0.89], [609, 0.79], [609, 0.79], [634, 1.35], [634, 1.35], [691, 1.22], [691, 1.22], [719, 1.38], [719, 1.38], [793, 1.23], [793, 1.23], [868, 1.28], [868, 1.28], [901, 1.14], [901, 1.14], [907, 1.07], [907, 1.07], [968, 1.01], [968, 1.01]]}, {"at": "q = (1/2, 1/2, 0)", "percent_of_zone": 25.0, "modes_as_cm-1_and_gruneisen_parameter": [[144, 0.7], [144, 0.7], [150, 1.0], [150, 1.0], [151, 0.9], [151, 0.9], [161, 0.6], [161, 0.6], [186, 1.4], [186, 1.4], [199, 1.01], [199, 1.01], [285, 1.25], [285, 1.25], [292, 1.35], [292, 1.35], [383, 1.08], [383, 1.08], [392, 0.37], [392, 0.37], [443, 1.42], [443, 1.42], [447, 1.2], [447, 1.2], [506, 1.2], [506, 1.2], [541, 0.98], [541, 0.98], [565, 0.98], [565, 0.98], [592, 0.88], [592, 0.88], [639, 1.38], [639, 1.38], [704, 1.32], [704, 1.32], [718, 1.27], [718, 1.27], [781, 1.08], [781, 1.08], [874, 1.26], [874, 1.26], [898, 1.19], [898, 1.19], [934, 1.09], [934, 1.09], [947, 0.97], [947, 0.97]]}, {"at": "q = (0, 1/2, 1/2)", "percent_of_zone": 25.0, "modes_as_cm-1_and_gruneisen_parameter": [[140, 0.8], [140, 0.8], [153, 0.9], [153, 0.9], [154, 0.8], [154, 0.8], [171, 0.75], [171, 0.75], [182, 1.06], [182, 1.06], [201, 0.96], [201, 0.96], [277, 1.19], [277, 1.19], [290, 1.23], [290, 1.23], [382, 0.56], [382, 0.56], [385, 1.22], [385, 1.22], [440, 1.43], [440, 1.43], [459, 1.16], [459, 1.16], [493, 0.95], [493, 0.95], [538, 1.21], [538, 1.21], [579, 1.0], [579, 1.0], [598, 0.81], [598, 0.81], [639, 1.4], [639, 1.4], [711, 1.17], [711, 1.17], [724, 1.36], [724, 1.36], [804, 1.11], [804, 1.11], [868, 1.27], [868, 1.27], [877, 1.21], [877, 1.21], [932, 1.02], [932, 1.02], [955, 1.02], [955, 1.02]]}, {"at": "q = (1/2, 1/2, 1/2)", "percent_of_zone": 25.0, "modes_as_cm-1_and_gruneisen_parameter": [[147, 1.0], [147, 1.0], [153, 1.3], [153, 1.3], [162, 0.5], [162, 0.5], [173, 1.08], [173, 1.08], [190, 0.92], [190, 0.92], [190, 1.14], [190, 1.14], [311, 0.33], [311, 0.33], [312, 0.58], [312, 0.58], [371, 1.38], [371, 1.38], [379, 1.47], [379, 1.47], [452, 1.19], [452, 1.19], [455, 1.03], [455, 1.03], [498, 0.99], [498, 0.99], [526, 1.21], [526, 1.21], [552, 1.0], [552, 1.0], [580, 1.15], [580, 1.15], [662, 1.38], [662, 1.38], [676, 1.26], [676, 1.26], [775, 1.13], [775, 1.13], [798, 1.06], [798, 1.06], [868, 1.24], [868, 1.24], [876, 1.23], [876, 1.23], [939, 1.03], [939, 1.03], [950, 1.02], [950, 1.02]]}]}, "ground_state": {"method": "r²SCAN", "program": "dft", "energy_above_hull_meV_per_atom": 0, "magnetic_order": "none"}, "notes_on_the_results": {"notes": ["As a check, a set that samples the zone more coarsely (one special wavevector, in a supercell of 32 atoms) gives a mean coefficient of 4.0 × 10⁻⁶/K and a mean Grüneisen parameter of 0.98. Along an axis the two sets' coefficients differ by up to 1.0 × 10⁻⁶/K. Both sets were chosen by the learned potentials PET-OMAD and PET-MAD, which give 4.8 and 4.2 × 10⁻⁶/K for the mean coefficient, on structures that the potentials relaxed and DFT didn't.", "In the coarser set of wavevectors, the Grüneisen parameters of the groups of modes differ by up to 0.20, and their mean frequencies by up to 1%.", "No mode at these wavevectors has a negative Grüneisen parameter.", "In DFT the crystal has no imaginary mode at the wavevectors that were calculated for these numbers, near the volume that zero-point motion gives it. It is stable throughout the zone in the learned potentials PET-OMAD, PET-MAD and PET-OMat, on structures that the potentials relaxed and DFT didn't.", "A separate calculation of its harmonic spectrum, by frozen waves, found no imaginary mode at its own wavevectors."]}, "run_times": {"this_property": ["The learned potential PET-OMAD, relaxation, and quasi-harmonic phonons in supercells (16-atom unit cell): 2.5 min on 4 vCPUs (Intel Xeon).", "The learned potential PET-MAD, relaxation, and quasi-harmonic phonons in supercells (16-atom unit cell): 2.8 min on 4 vCPUs (Intel Xeon).", "The learned potential PET-OMat, relaxation, and quasi-harmonic phonons in supercells (16-atom unit cell): 2.5 min on 4 vCPUs (Intel Xeon).", "r²SCAN single point, 38 runs (16 atoms, 150 k-points): 12 to 22 s each on 4 vCPUs (AMD EPYC), summing to 11 min.", "r²SCAN single point, 360 runs (32 atoms): from 7 s (30 k-points) to 29 s (36 k-points) on 16 vCPUs, summing to 68 min.", "Together these used 19 vCPU-hours."]}}